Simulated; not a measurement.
{"formula": "Sr3Ca3Ga4", "space_group": "Amm2", "property": "Bader charges", "method": {"name": "r²SCAN, with Bader's analysis of the density", "program": "our DFT code", "known_error": "In our tests on over 100 crystals, our DFT code's and VASP's mean charges of an element differed by 0.01 e in the median, and by about 0.3 e at most, in perchlorates, where our DFT code's match a calculation with all the electrons."}, "notes": ["Sites are numbered by element in the order of the structure's list, and are given only where an element's atoms differ by 0.05 e or more.", "A Bader charge is not an oxidation state: in a salt it's usually smaller, and in an alloy it also counts how the atoms share the space.", "Our own script averages the atoms' charges, and gives any maximum of the density on a bond between two like atoms of a non-metal or metalloid to those atoms."], "caution": "Some of these results are doubtful; see the notes after them.", "structure": {"cell": {"a": 4.814, "b": 11.668, "c": 11.278}, "sites": [["Sr", "2a", 0, 0, 0], ["Sr", "4d", 0, 0.174, 0.3297], ["Ca", "2a", 0, 0, 0.6558], ["Ca", "4e", 0.5, 0.2465, 0.5806], ["Ga", "2b", 0.5, 0, 0.2197], ["Ga", "2b", 0.5, 0, 0.4451], ["Ga", "4e", 0.5, 0.1066, 0.8231]], "relaxed_in": "r²SCAN", "starting_structure": "a calculated one from the Alexandria database"}, "values": {"mean_charges_e": null}, "ground_state": {"method": "r²SCAN", "program": "our DFT code", "energy_above_hull_meV_per_atom": 69, "magnetic_order": "ferromagnetic", "kind_of_order_is_decided_in_this_method": false}, "notes_on_the_results": {"notes": ["A run for this analysis departs from the ground state's: a moment differs by 0.32 μB. So one of the two isn't converged, or they are in different states. For that reason its figures, which follow, don't count as the crystal's values.", "Bader charges, in e, as each element's mean: Sr +1.25, Ca +0.98 and Ga −1.67.", "Where an element's atoms differ, their charges by site are: Ca1 +1.32 and Ca2 +0.80.", "The atoms' regions have mean volumes, in Å³, of: Sr 23.2, Ca 24.1 and Ga 43.7.", "The remaining notes are on the crystal's structure and ground state.", "The magnetic order is undecided, since no order with opposed spins was tried. DFT often gives a metal weak moments that the real one lacks, so this one's may not be real."]}, "run_times": {"this_property": ["Our DFT code, r²SCAN single point with Bader charges, 2 runs (10 atoms, 288 k-points, spin-polarised): 2.0 to 3.0 min each on 16 vCPUs (AMD EPYC)."]}}